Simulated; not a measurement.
{"formula": "C8H22Al2F2N2O8P2", "space_group": "P-1", "property": "dielectric response", "method": {"name": "r²SCAN perturbation theory for the field, and r²SCAN+rVV10 finite displacements for the vibrations, at 0 K", "program": "dft"}, "notes": ["Harmonic stretches of bonds to H lie several per cent above the real ones.", "Any group that turns in the real crystal, and would add to the static permittivity, is held here in one orientation.", "The indices and the reflectance, at normal incidence, hold well below the gap and above the vibrations, and the polarisability is by Clausius and Mossotti's relation. A single permittivity is a mean over directions, and the single index and the reflectance follow from the mean electronic permittivity. The principal indices are listed lowest first, and the birefringence is their spread.", "Tensors have x along a and y in the plane of a and b, and a Born tensor is that of the atom at its site's listed position, with a row for each direction of the field. An element's sites are numbered in the structure's order.", "The listed frequencies are harmonic, at Γ and transverse, with each degenerate set given once. Stability away from Γ wasn't calculated.", "The remaining notes are on the crystal's structure and ground state.", "The gap in r²SCAN+rVV10 is typically 20 to 30% too narrow, by our tests."], "caution": "Some of these results are doubtful; see the notes after them.", "structure": {"cell": {"a": 4.975, "b": 9.104, "c": 10.513, "alpha": 64.81, "beta": 85.12, "gamma": 77.54}, "sites": [["N", "2i", 0.0476, 0.3635, 0.1926], ["H", "2i", 0.1058, 0.7023, 0.7986], ["H", "2i", -0.0358, 0.1468, 0.4624], ["H", "2i", 0.138, 0.5941, 0.0589], ["H", "2i", 0.1743, 0.2183, 0.5413], ["H", "2i", 0.1958, 0.5169, 0.5449], ["H", "2i", 0.2181, 0.413, 0.929], ["H", "2i", 0.2311, 0.4499, 0.3107], ["H", "2i", 0.2403, 0.2967, 0.1816], ["H", "2i", 0.2342, 0.3872, 0.7258], ["H", "2i", 0.3195, 0.1374, 0.4186], ["H", "2i", 0.3756, 0.5698, 0.6505], ["Al", "2i", 0.2938, 0.8835, 0.1769], ["C", "2i", 0.0114, 0.48, 0.9363], ["C", "2i", 0.0644, 0.3831, 0.3269], ["C", "2i", 0.1362, 0.2105, 0.4441], ["C", "2i", 0.2013, 0.5156, 0.6486], ["P", "2i", 0.2981, 0.8983, 0.8746], ["O", "2i", 0.0186, 0.0513, 0.1413], ["O", "2i", 0.3701, 0.8353, 0.032], ["O", "2i", 0.4031, 0.7628, 0.8262], ["O", "2i", 0.4202, 0.0545, 0.7903], ["F", "2i", 0.23, 0.715, 0.3131]], "relaxed_in": "r²SCAN+rVV10", "starting_structure": "a measured one from the Crystallography Open Database"}, "values": {"static_permittivity": 3.87, "electronic_permittivity": 2.27, "ionic_permittivity": 1.6, "refractive_index": 1.51, "principal_refractive_indices": [1.5, 1.51, 1.513], "birefringence": 0.013, "reflectance_below_the_gap": 0.041, "electronic_polarisability_Å3_per_formula_unit": 29.9, "static_permittivity_tensor": [[4.51, -0.02, 0.14], [-0.02, 3.63, 0.19], [0.14, 0.19, 3.47]], "electronic_permittivity_tensor": [[2.28, -0.01, 0.01], [-0.01, 2.27, 0.01], [0.01, 0.01, 2.27]], "born_charges_e": [{"site": "N", "mean": -0.73, "tensor": [[-0.88, 0.08, 0.02], [0.02, -0.63, -0.08], [-0.06, -0.15, -0.68]]}, {"site": "H1", "mean": 0.51, "tensor": [[0.91, 0.39, 0.07], [0.5, 0.46, 0.08], [0.09, 0.08, 0.18]]}, {"site": "H2", "mean": 0.0, "tensor": [[-0.12, -0.04, 0], [-0.11, 0.05, 0.02], [0.05, 0.04, 0.09]]}, {"site": "H3", "mean": 0.06, "tensor": [[0.03, -0.01, -0.06], [-0.04, 0.08, -0.04], [-0.03, -0.01, 0.05]]}, {"site": "H4", "mean": 0.07, "tensor": [[0.11, -0.04, -0.02], [-0.03, 0.06, -0.03], [-0.03, -0.04, 0.05]]}, {"site": "H5", "mean": 0.07, "tensor": [[0.09, 0.02, -0.03], [0.01, 0.06, -0.09], [-0.03, -0.07, 0.05]]}, {"site": "H6", "mean": 0.06, "tensor": [[0.05, 0.01, 0.03], [0.04, 0.09, -0.02], [0.02, 0, 0.04]]}, {"site": "H7", "mean": 0.0, "tensor": [[-0.04, -0.02, 0.09], [-0.03, 0.08, 0.04], [0.03, 0, -0.04]]}, {"site": "H8", "mean": 0.55, "tensor": [[1.03, -0.41, -0.06], [-0.53, 0.44, 0.04], [-0.09, 0.05, 0.19]]}, {"site": "H9", "mean": 0.01, "tensor": [[0.07, 0.04, 0], [0.03, 0, 0.14], [0.02, 0.13, -0.03]]}, {"site": "H10", "mean": 0.02, "tensor": [[0.01, 0.11, 0.03], [0.11, -0.06, -0.01], [0.02, 0.01, 0.1]]}, {"site": "H11", "mean": 0.0, "tensor": [[-0.08, -0.12, -0.01], [-0.05, -0.01, 0.01], [0, -0.01, 0.09]]}, {"site": "Al", "mean": 2.75, "tensor": [[2.93, -0.17, 0.12], [0.05, 2.77, 0.06], [-0.12, 0.05, 2.55]]}, {"site": "C1", "mean": 0.29, "tensor": [[0.22, -0.01, 0], [0, 0.26, -0.11], [0.01, -0.22, 0.38]]}, {"site": "C2", "mean": 0.5, "tensor": [[0.25, -0.06, 0.02], [-0.08, 0.42, 0.23], [0.06, 0.34, 0.82]]}, {"site": "C3", "mean": -0.06, "tensor": [[0.09, 0.02, -0.05], [0.04, -0.04, 0.01], [-0.08, 0.01, -0.23]]}, {"site": "C4", "mean": -0.02, "tensor": [[0.02, 0.08, -0.02], [0.1, -0.01, -0.06], [0, -0.11, -0.08]]}, {"site": "P", "mean": 3.31, "tensor": [[3.41, 0.13, -0.14], [-0.04, 3.55, 0.17], [0.05, 0.08, 2.99]]}, {"site": "O1", "mean": -1.63, "tensor": [[-2.42, 0.69, -0.19], [0.59, -1.52, 0.03], [-0.15, 0.04, -0.95]]}, {"site": "O2", "mean": -1.61, "tensor": [[-1.16, -0.04, -0.21], [-0.03, -1.4, -0.46], [-0.16, -0.42, -2.25]]}, {"site": "O3", "mean": -1.57, "tensor": [[-1.73, 0.07, 0.04], [0.14, -2.01, -0.35], [0.06, -0.3, -0.97]]}, {"site": "O4", "mean": -1.6, "tensor": [[-1.91, -0.69, 0.27], [-0.64, -1.65, 0.28], [0.19, 0.3, -1.23]]}, {"site": "F", "mean": -0.99, "tensor": [[-0.86, -0.03, 0.09], [-0.04, -0.99, 0.16], [0.16, 0.19, -1.13]]}], "infrared_active_frequencies_cm-1": [52, 76, 82, 97, 109, 135, 148, 152, 179, 202, 226, 240, 251, 270, 324, 346, 380, 383, 416, 459, 471, 499, 529, 579, 651, 721, 797, 805, 826, 924, 942, 955, 997, 1043, 1054, 1073, 1120, 1128, 1148, 1164, 1188, 1278, 1323, 1364, 1385, 1392, 1407, 1458, 1471, 1476, 1495, 1508, 1509, 1532, 1627, 2984, 3015, 3041, 3048, 3068, 3077, 3091, 3126, 3128, 3132, 3147], "permittivity_that_each_adds": [0.06, 0.03, 0.18, 0.03, 0.17, 0.18, 0.05, 0.05, 0.05, 0.01, 0.01, 0.02, 0.05, 0.03, 0.03, 0.0, 0.01, 0.08, 0.03, 0.04, 0.07, 0.03, 0.01, 0.07, 0.03, 0.02, 0.0, 0.03, 0.0, 0.0, 0.0, 0.0, 0.0, 0.06, 0.0, 0.02, 0.05, 0.02, 0.04, 0.0, 0.0, 0.0, 0.0, 0.0, 0.0, 0.0, 0.0, 0.0, 0.0, 0.0, 0.0, 0.0, 0.0, 0.0, 0.0, 0.02, 0.0, 0.01, 0.0, 0.0, 0.0, 0.0, 0.0, 0.0, 0.0, 0.0], "other_optical_frequencies_cm-1": [40, 57, 71, 83, 100, 104, 121, 128, 145, 171, 184, 217, 221, 240, 245, 253, 281, 362, 390, 412, 418, 430, 454, 510, 521, 549, 716, 746, 808, 844, 921, 941, 953, 965, 1039, 1050, 1058, 1062, 1068, 1091, 1164, 1187, 1196, 1248, 1329, 1357, 1382, 1393, 1412, 1430, 1462, 1465, 1469, 1494, 1498, 1503, 1521, 1630, 2985, 3015, 3041, 3047, 3059, 3077, 3094, 3107, 3128, 3131, 3148], "highest_polar_longitudinal_frequency_cm-1": 3147}, "ground_state": {"method": "r²SCAN+rVV10", "program": "dft", "energy_above_hull_meV_per_atom": 66, "magnetic_order": "none"}, "notes_on_the_results": {"notes": ["Of the 1.60 that the ions add to the mean permittivity, 0.18 comes from the vibration at 82 cm⁻¹ (kinetic energy 50% C, 14% O and 12% H), 0.18 from that at 135 cm⁻¹ (37% C, 20% F, 15% N and 11% O) and 0.17 from that at 109 cm⁻¹ (47% C, 16% H, 16% O and 11% N). The polar vibrations' mean frequency, weighted by what each adds and taken over inverse squares, is 149 cm⁻¹. That leaves out those under 76 cm⁻¹, which together add only 0.06.", "The lowest optical vibration's kinetic energy is 36% C, 19% F, 17% O and 16% H, and the highest one's 91% H.", "The lowest vibration at Γ, at 40 cm⁻¹, is too near zero to tell whether the crystal would distort.", "The structure's symmetry forbids piezoelectricity.", "The remaining notes are on the crystal's structure and ground state.", "Its volume ends 5% smaller than in the measured structure from which it began. The calculation leaves out thermal and zero-point expansion."], "on_the_method": {"known_error": "In our tests against measurements, in r²SCAN, electronic permittivities of main-group and closed-shell compounds were typically 4% too high (65 crystals), and static ones under 20 were 4% off (85, mostly measured at room temperature), but no tested crystal was molecular or hydrogen-bonded."}}, "run_times": {"this_property": ["r²SCAN+rVV10 finite-difference Γ-point phonons with their ground state (46 atoms, 30 k-points): 17 min on 16 vCPUs (Intel Xeon).", "r²SCAN DFPT permittivity and Born charges with their ground state (46 atoms, 30 k-points, further k-points of its own for the field's response): 30 s on 16 vCPUs (Intel Xeon).", "Together these used 4.7 vCPU-hours."]}}